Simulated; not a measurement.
{"formula": "AgAlSiS4", "space_group": "I-4", "property": "relaxed structure and formation energy", "method": {"name": "r²SCAN", "program": "dft", "known_error": "On compounds other than oxides and halides in our tests, it missed measured formation enthalpies by 0.06 eV per atom and volumes by 1.6% on average. Its competing phases and elements may have used any of our builds. Put on one zero, their energies agreed within 0.13 meV per atom in nine of ten, but about one magnetic run in fifty ended in another state."}, "notes": ["A learned potential took the relaxation's first steps, and DFT finished it. No distortion of lower symmetry was looked for, except any that an order of spins or orbitals brings, so the crystal may be unstable against one.", "The hull is built from a list of measured and predicted phases of these elements, in the same method. Most of those were relaxed by a learned potential and then loosely by DFT, which in a few left the potential's cell as it was.", "In our tests the cohesive energies of 22 transition metals missed by 0.4 eV per atom on average, and a compound carries its elements' errors in proportion.", "The formation energy is relative to fcc Ag, fcc Al, diamond Si and orthorhombic S₈.", "Our list of phases has no other structure of this formula, so none was compared.", "r²SCAN puts Cu's and Ag's filled d levels too high, so such a compound's gap is typically 0.6 to 1.1 eV too narrow, and can close."], "structure": {"cell": {"a": 5.732, "c": 9.427}, "sites": [["Ag", "2a", 0, 0, 0], ["Al", "2b", 0, 0, 0.5], ["Si", "2c", 0, 0.5, 0.25], ["S", "8g", 0.2057, 0.2527, 0.364]], "relaxed_in": "r²SCAN", "before_relaxation": {"source": "a calculated one from the Alexandria database", "space_group": "I-4", "cell": {"a": 5.751, "c": 9.551}, "sites": [["Ag", "2a", 0, 0, 0], ["Al", "2b", 0, 0, 0.5], ["Si", "2c", 0, 0.5, 0.25], ["S", "8g", 0.2063, 0.2522, 0.3636]]}}, "values": {"formation_energy_eV_per_atom": -0.839, "energy_above_hull_meV_per_atom": 7, "cohesive_energy_eV_per_atom": 4.12, "band_gap_eV": 3.36, "gap_is_direct": false, "least_direct_gap_eV": 3.52, "density_g_per_cm3": 3.12, "volume_Å3_per_atom": 22.12, "magnetic_order": "none", "dimensions_of_bonding": 3, "is_polar": false, "nearest_neighbours_Å": {"Si–S": 2.13, "Al–S": 2.27, "Ag–S": 2.55}, "neighbours": {"Ag": "4 S at 2.55 Å [AgS₄ tetrahedron, angles 105 to 120°]", "Al": "4 S at 2.27 Å [AlS₄ tetrahedron]", "Si": "4 S at 2.13 Å [SiS₄ tetrahedron, angles 105 to 120°]", "S": "1 Si at 2.13 Å, 1 Al at 2.27 Å (Si–S–Al 115°) and 1 Ag at 2.55 Å"}, "shortest_distances_of_other_pairs_Å": {"Ag–Si": 3.71, "Al–Si": 3.71}, "lowest_mixture_of_other_formulas": [{"formula": "AgAlS2", "space_group": "I-42d", "share_of_atoms": 0.571, "formation_energy_eV_per_atom": -0.913, "structure_is_from": "the Materials Project"}, {"formula": "SiS2", "space_group": "Ibam", "share_of_atoms": 0.429, "formation_energy_eV_per_atom": -0.759, "structure_is_from": "the Materials Project"}], "energy_above_that_mixture_meV_per_atom": 7}, "notes_on_the_results": {"notes": ["Through its 4 S, Ag shares corners with 4 Al and 4 Si. Through its 4 S, Al shares corners with 4 Ag and 4 Si. Through its 4 S, Si shares corners with 4 Ag and 4 Al.", "The relaxed crystal is itself among the listed phases, one from Alexandria.", "No moments survive from a start with parallel spins.", "The band gap is indirect, from a point near k = (0.05, 0.31, 1) to a point near k = (0, 0, 0.07). The least direct gap lies at a point near k = (0.04, 0.25, 1). Here k is in the reciprocal axes of the conventional cell."]}, "run_times": {"relaxation_and_ground_state": ["The learned potential PET-MAD, first guess at the structure, which DFT may not use (7 atoms): 13 s on 4 vCPUs (Intel Xeon).", "r²SCAN single point, 2 runs (7 atoms): 9 s (4×4×4 k-mesh, spin-polarised) and 9 s (245 k-points) on 4 vCPUs (AMD EPYC).", "r²SCAN relaxation (7 atoms, 4×4×4 k-mesh, 5 steps): 10 s on 4 vCPUs (AMD EPYC).", "r²SCAN single point with band energies, 4 runs (7 atoms, 4×4×4 k-mesh): from 6 s (bands at 6 k-points) to 11 s (bands at 63 k-points) on 4 vCPUs (AMD EPYC), summing to 36 s.", "Together these used 5.1 vCPU-minutes."]}}